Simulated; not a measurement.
{"formula": "CaWO4", "space_group": "I4_1/a", "property": "a calculation that gave no result", "of": {"calculation": "a search for hops in a learned potential", "settings": {"ion": "O", "by": "interstitial"}}, "method": {"name": "a search for hops in a learned potential, for the crystal as relaxed in r²SCAN", "program": "UPET 0.3.1, and the DFT code"}, "notes": ["The remaining notes are on the crystal's structure and ground state.", "In a wide-gap oxide of Ti, V, Nb, Ta, Mo or W, the gap in r²SCAN is typically 0 to 15% below the measured edge of absorption, by our tests."], "structure": {"origin_choice": 2, "cell": {"a": 5.243, "c": 11.341}, "sites": [["Ca", "4a", 0, 0.25, 0.125], ["W", "4b", 0, 0.25, 0.625], ["O", "16f", 0.1535, 0.0087, 0.711]], "relaxed_in": "r²SCAN", "starting_structure": "a calculated one from the Materials Project"}, "ground_state": {"method": "r²SCAN", "program": "dft", "energy_above_hull_meV_per_atom": 0, "magnetic_order": "none"}, "notes_on_the_results": {"notes": ["No barrier is given for interstitial O, since the search in the learned potential failed to reach the saddle of a hop that may decide the barrier, and a second search, in PET-OMat, gave no sound path either. So DFT had no sound path to calculate. The search ran in the learned potential PET-MAD, in a supercell of 72 atoms that repeats every 10.0 Å, with the crystal's lattice held. The interstitial and its saddles were then relaxed again in a cell of 288 atoms (15.4 Å), whose energies are given. The potential has no notion of charge. The interstitial can rest in several forms. Form A is at (0.13, 0.11, 0.77), with 1 W at 1.99 Å and 1 O at 1.49 Å. Form B, which is as low, is at (0.36, 0.11, 0.02), with 1 W at 1.99 Å and 1 O at 1.48 Å. Form C, which is 0.23 eV higher, is at (0.29, 0.12, 0.70), with 1 W at 1.97 Å and 1 O at 1.48 Å. Form D, which is 0.25 eV higher, is at (0.14, 0.53, 0.55), with 1 W at 1.96 Å and 1 O at 1.48 Å. Energies are counted from the interstitial's lowest form. The interstitial's lowest hops are one from form B to form D, in which 2 atoms move together, by 0.87 and 0.86 Å, with its saddle at 0.44 eV; one from form A to form C, in which 2 atoms move together, by 0.92 and 0.89 Å, at 0.45 eV; one from form D to form D, in which 2 atoms move together, by 2.27 and 0.86 Å, at 0.94 eV; one from form A to form B, in which 2 atoms move together, by 2.23 and 0.89 Å, at 0.95 eV; one from form C to form C, in which 2 atoms move, but not in step, by 2.26 and 0.92 Å, at 0.95 eV. Of 40 candidate hops, 19 were followed to a saddle, and 11 of those proved to be several hops in a row. The search dropped 12 of the 40 beforehand, for lying over about 5 eV halfway or for sliding to another resting place. As the potential relaxes them, without DFT, the hops that it followed to a saddle cross the crystal along a, or along a like direction in a separate row at 0.94 eV, which is at best an upper limit. That figure doesn't count as a value. Halfway along, and roughly relaxed by the potential in the smaller cell, 2 hops whose saddles weren't reached lie at 0.63 eV and 0.76 eV. The search broke down there, so that is no result. Their bands had their highest images at 4.72 eV and 5.08 eV when given up, which is no result either. The search was then repeated with PET-OMat as the potential. Halfway along, and roughly relaxed by the potential in the smaller cell, one hop whose saddle wasn't reached lies at 0.57 eV. The search broke down there, so that is no result. Every barrier, place, length and energy here, but the perfect crystal's, comes from structures that the learned potential relaxed and DFT didn't. Fixed settings of the search for hops, unless a run says otherwise: BFGS relaxes the defect's forms to 0.015 eV/Å or for 150 steps, whichever comes first. Each hop is first relaxed halfway along, in up to 5 of the roomiest ways past the atoms in between. Only hops that may bear on a barrier, and a few more, get a band, by one of those ways. Another way gets one only if its middle lies below that band's top, so a lower way can be missed. A band starts with 5 to 9 images between its ends, and has springs of 1 eV/Å² and the improved tangent. FIRE moves it to 0.3 eV/Å or for 25 steps, and then, with its top image climbing and looser limits for the others, to 0.04 eV/Å or for 80 steps. A band that passes a resting place is split there. A top image that hasn't settled is then moved on its own, by BFGS. A hop is given up if its ends relax to other places, if over 0.12 eV/Å is left on its top image, or if an atom jumps over 2.2 Å between images. In a larger cell BFGS relaxes each form and saddle to 0.01 eV/Å or for 110 steps, with a saddle kept from moving along its unstable mode, or along its band if none is found. It counts as lost there if its fastest atom's distance to one of its 4 nearest neighbours changes by over 0.3 Å. Any band still running 120 minutes into the search is stopped, and so is any relaxation at 180 minutes. Fixed settings of the denser bands in PET-MAD: up to 12 hops that still have no saddle, and may decide the easiest path or the barrier that was asked for, get such bands from two starts, and keep the lower. Those have 7 to 35 images between their ends, whatever number the run has set, and springs of 5 eV/Å². FIRE moves them whole for up to 250 steps, and only then do their top images climb, by BFGS. They are given up 220 minutes into the search, and in this potential the search's other two limits on time are 180 minutes longer than usual. Within one search, any second potential only recalculates the energies, with no atom moved, and its figures aren't given here.", "The remaining notes are on the crystal's structure and ground state.", "The crystal's relaxation began in space group C2/c with 12 atoms in the primitive cell, and ended within 0.03 Å of the higher symmetry of space group I4_1/a.", "An estimate puts this formula's other structure higher. It rests on a stored DFT result in the DFT code's r²SCAN+rVV10, shifted by a fit to the scale of the DFT code's r²SCAN. Only the shift depends on a structure that a learned potential relaxed."]}, "run_times": {"this_calculation": ["The learned potential PET-MAD, relaxations and nudged elastic bands for an interstitial's hops, then single points of the smaller cell in PET-OMat (73 atoms, at least 19 paths, minima and saddles relaxed again with 289 atoms): 2.9 h on 16 vCPUs (Intel Xeon).", "The learned potential PET-OMat, relaxations and nudged elastic bands for an interstitial's hops, then single points of the smaller cell in PET-MAD (73 atoms, at least 2 paths, minima and saddles relaxed again with 289 atoms): 63 min on 16 vCPUs (Intel Xeon).", "Together these used 64 vCPU-hours."]}}